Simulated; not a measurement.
{"formula": "Y4SbPS2", "space_group": "P2/m", "property": "optical response and colour of a metal", "method": {"name": "r²SCAN", "program": "dft", "known_error": "In our tests on 21 metals, its reflectance near 633 nm missed the measured one by 4 percentage points in the median, but by 19 to 28 in copper, TiN and AuAl₂, and in an earlier test by 38 in VN."}, "notes": ["The spectrum is that of independent particles, without local fields or spin–orbit coupling. The free electrons' damping isn't calculated, but taken as 0.1 eV. The transitions between bands are smeared by 0.1 eV, and their lifetimes, which would smooth peaks and dips, are left out.", "A reflectance is a flat surface's at normal incidence, and the colour is that of its mirror reflection in daylight. They and ε are means over polarisations. The film is free-standing and has that mean ε, and the sunlight is AM1.5G. The sphere is far smaller than the wavelength, and a value for a range is a mean over photon energy. The dip is the lowest clear local minimum from 390 to 750 nm, and its place is only rough.", "The lowest plasmon is taken as the first energy at which ε₁ rises through zero with an ε₂ under 2, or under 5 if that zero is sharp. The strongest peak of energy loss can lie far higher."], "structure": {"cell": {"a": 6.996, "b": 4.059, "c": 7.101, "beta": 109.48}, "sites": [["Y", "2m", 0.2496, 0, 0.7351], ["Y", "2n", 0.2618, 0.5, 0.2705], ["Sb", "1a", 0, 0, 0], ["P", "1f", 0, 0.5, 0.5], ["S", "1e", 0.5, 0.5, 0], ["S", "1g", 0.5, 0, 0.5]], "relaxed_in": "r²SCAN", "starting_structure": "a calculated one from the Alexandria database"}, "values": {"unscreened_plasma_energy_of_free_electrons_eV": 4.02, "least_unscreened_plasma_energy_over_polarisations_eV": 3.66, "polarisation_of_plasmon_and_onset": "in the direction in which the crystal conducts best", "lowest_plasmon_eV": 1.64, "interband_onset_eV": null, "width_of_clear_window_above_plasmon_eV": 0.0, "reflectance_percent": {"450 nm": 28, "550 nm": 23, "633 nm": 21, "650 nm": 20}, "permittivity_at_633_nm": {"ε1": 3.8, "ε2": 4.3}, "dip_in_reflectance": {"wavelength_nm": 700, "reflectance_percent": 19}, "interband_ε2": {"0.5 eV": 22, "0.75 eV": 6.9, "1 eV": 6.9, "1.25 eV": 4.0, "1.5 eV": 3.7, "2 eV": 4.2, "3 eV": 6.8, "5 eV": 7.0}, "colour_CIELAB": {"L*": 55, "a*": -1, "b*": -7, "C*": 7}, "sunlight_absorbed_by_an_opaque_piece_percent": 58, "daylight_through_a_10_nm_film_percent": 61, "width_of_hyperbolic_range_eV": 0.0, "absorption_of_a_small_sphere_in_water_um2_per_um3": {"400 to 700 nm": 13, "700 to 1350 nm": 19}, "mean_interband_ε2_from_800_to_2500_nm": 7.0}, "ground_state": {"method": "r²SCAN", "program": "dft", "energy_above_hull_meV_per_atom": 65, "magnetic_order": "none"}, "notes_on_the_results": {"notes": ["The free electrons' plasma energy is 4.02 eV (4.4 at 4° from a, 4.0 along b and 3.7 nearly perpendicular to the ab plane). The plasmon is given for light polarised in the direction in which the crystal conducts best. With the transitions between bands, the lowest plasmon lies at 1.64 eV, where that polarisation's ε₁ rises through zero and ε₂, with the free electrons' part, is 2.2. With such a loss a zero counts only if its width is under a fifth of its energy, and this one's width is 0.28 eV, which depends on the assumed damping.", "Up to 8 eV, the mean ε₂ of the transitions between bands has a local peak of 7.6 at 3.4 eV. For light polarised in the direction in which the crystal conducts best, the ε₂ of the transitions between bands is already over 1 at 0.3 eV, the lowest energy that is looked at, so no onset is given. It is over 1 at the plasmon, so no clear window, in which it would stay under 1, opens there.", "At 633 nm, by axis, ε is 2.8 + 4.0i along b, 3.2 + 3.3i at 18° from a and 5.3 + 5.6i at 38° from c. Depending on the polarisation, the reflectance runs from 16 to 27%, a contrast of 10 points by the unrounded values.", "Between 0.5 and 5 eV, a small sphere of it in water absorbs with its most prominent peak at 1.45 eV, where its cross-section for each volume is 37 μm² per μm³ and ε is −3.1 + 2.7i for the polarisation that absorbs most. The sphere's plasmon needs ε₁ near −3.5 and a small ε₂.", "From 6.79 eV to 7.32 eV, ε₁ is negative for one polarisation and positive for another, and that is the widest of several such stretches. But to count as hyperbolic it has to be larger in size than ε₂ in both, and no such range is 0.05 eV wide. Within that stretch it comes nearest at 7.09 eV, where ε is −0.93 + 6.6i along b and 1.0 + 7.2i nearly perpendicular to the bc plane."]}, "run_times": {"this_property": ["r²SCAN single point with independent-particle optics (8 atoms, 320 k-points, 160-point k-mesh for the optics, 113 bands, k·p interpolation between the k-points): 2.1 min on 4 vCPUs (Intel Xeon)."]}}